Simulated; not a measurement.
{"formula": "ZrIrP", "space_group": "Pnma", "property": "plasma frequency and Fermi velocity", "method": {"name": "r²SCAN", "program": "The DFT code and BoltzTraP2 26.3.1", "known_error": "In our tests on 28 metals, its plasma frequencies missed the measured ones by 13% in the median and were mostly too high, most of all in the magnets Fe and FeSn, at 1.7 and 2.6 times the measured."}, "notes": ["BoltzTraP2 interpolated the bands from 3510 irreducible k-points. The sums over the Fermi surface are at 300 K, without spin–orbit coupling. The plasma frequency is Drude's, unscreened. All electrons are taken to have one mean free path λ, which isn't calculated. Correlations that make electrons heavier are left out."], "caution": "Some of these results are doubtful; see the notes after them.", "structure": {"cell": {"a": 6.528, "b": 3.829, "c": 7.38}, "sites": [["Zr", "4c", 0.0251, 0.25, 0.1776], ["Ir", "4c", 0.1437, 0.25, 0.5641], ["P", "4c", 0.2621, 0.25, 0.8776]], "relaxed_in": "r²SCAN", "starting_structure": "a calculated one, made by putting other elements into a structure from the Materials Project or the Crystallography Open Database and relaxing it with the learned potential PET-OMat"}, "values": {"plasma_frequency_eV": 1.33, "rms_fermi_velocity_1e5_m_per_s": 2.79, "resistivity_times_mean_free_path_1e-16_ohm_m2": 87.6, "lowest_plasma_frequency_eV": 1.22, "highest_plasma_frequency_eV": 1.41, "resistivity_times_mean_free_path_along_best_axis_1e-16_ohm_m2": 78.3, "resistivity_times_mean_free_path_along_worst_axis_1e-16_ohm_m2": 108}, "ground_state": {"method": "r²SCAN", "program": "dft", "energy_above_hull_meV_per_atom": 0, "magnetic_order": "none"}, "notes_on_the_results": {"notes": ["The plasma frequency is 1.41 eV along a, 1.36 along b and 1.22 along c, with a root mean square of 1.33. On their own k-mesh, these sums have 0.13 states per eV and atom at the Fermi level.", "The resistivity times λ is 78.3 × 10⁻¹⁶ Ω m² along b, 81.7 along a and 108 along c, with a harmonic mean of 87.6.", "In this method it has few carriers, whose number rests on a slight overlap of the bands, so these figures are only rough."]}, "run_times": {"this_property": ["r²SCAN single point with band energies, 11 runs (12 atoms, 240 k-points): from 10 s (bands at 84 k-points) to 37 s (bands at 1,170 k-points) on 16 vCPUs (AMD EPYC), summing to 3.6 min.", "BoltzTraP2, band interpolation and Boltzmann transport, 4 runs (12 atoms, 6 bands): from 4 s (84 irreducible k-points) to 12 s (1,296 irreducible k-points) on 4 vCPUs (AMD EPYC), summing to 25 s.", "BoltzTraP2, band interpolation and Boltzmann transport (12 atoms, 6 bands, 3,510 irreducible k-points): 53 s on 32 vCPUs (AMD EPYC).", "Together these used 88 vCPU-minutes."]}}